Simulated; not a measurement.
{"property": "formation energy and charge levels of a defect in a 2D semiconductor or insulator", "host": "monolayer GaSe (GaSe type)", "formula": "GaSe", "defect": "an adatom of N", "symbol": "N_ad", "series": ["Adatoms on monolayer GaSe, with what is put in changing", "Monolayers with N as an adatom, with the host changing"], "method": "Plane-wave PAW DFT in our DFT code, on a free-standing monolayer that repeats only in its plane, with no symmetry and no vibrations. r²SCAN+rVV10 made 107 rough relaxations in a cell of 48 sites at one k-point, from different sites, remade bonds, random moves and net spins, and from the lowest neutral shapes among 120 relaxations in the learned potential PET-MAD and in another. r²SCAN+rVV10 relaxed the lowest few at each charge in the main cell of 144 sites at Γ, and HSE06, which has no dispersion here, relaxed the lowest few of those, and each charge's shape at the next. r²SCAN+rVV10 also tried HSE06's lowest. rev-vdW-DF2 relaxed only r²SCAN+rVV10's lowest, or failing that HSE06's. Each of these three functionals has its own lattice, which is held. Forces were brought under 0.025 eV/Å. The charges from −2 to +2 were tried. The screened hybrid is a single point on HSE06's structure. It is r²SCAN with a share of exact exchange that follows the sheet's calculated screening, from 13% at short range to 100% at long range. Spin–orbit coupling is only in the values that name it, which are single points with any moment along the normal. Each listed charge's lowest state in the main cell was tested by our DFT code's search for lower electronic states. A charged cell is corrected to a lone defect by our own form of the dielectric-slab correction (after Komsa and others, Phys. Rev. X 4, 031044), with r²SCAN+rVV10's static polarisabilities and the far atoms' potentials.", "lab_check_and_known_error": "This kind missed its lab check for levels, sites and ionisation energies, and passed it for the type of doping. The levels were measured by tunnelling in Mo and W dichalcogenides on substrates, while these sheets are free, and are themselves uncertain by 0.1 to 0.35 eV. With spin–orbit shifts added, HSE06's one-electron levels missed 21 measured depths by 0.30 eV on average (14% of the gap, against a mark of 10%), mostly by being shallower, and ordered 87% of clearly different pairs rightly. Its charge transition levels missed 12 by 0.29 eV (15%), the screened hybrid's by 0.27 (14%), and both ordered only 55% rightly. HSE06 had the measured type of doping in 24 of 26 cases, and the site, shape or spin in 10 of 14, some of them measured on thicker crystals, and two hosts' ionisation energies missed by 3% on average. Before doubtful measurements were set aside those were 25 of 29, 10 of 15 and, for three hosts, 6%. No formation energy was checked against a measurement. In r²SCAN+rVV10, and mostly in Mo and W dichalcogenides, a cell about twice as large moved formation energies and levels by 0.02 eV on average (under 1% of the mean energy or gap), though a shallow carrier's can move by 0.2. In that functional VASP repeated 49 formation energies to 0.02 eV on average (0.7% of their mean size), and 99 levels to under 0.01 eV (0.3% of the gap). In 59 cases from across this kind, a search with three times the starts found an HSE06 state that was over 0.1 eV lower (4% of a typical gap) at 10 of 195 charges, by up to 0.85 eV, though at none in a Mo or W dichalcogenide.", "definitions": "A defect counts as named while its guests stay near their sites and no other atom leaves its own by most of a bond. Other defects of the same atoms, such as swaps, weren't searched in full. Charge transition levels are thermodynamic, between the lowest shapes and spins found at each charge, and include the weakly screened energy of charging a sheet in vacuum. Of the band gaps, only the screened hybrid's and G₀W₀'s have that energy too, so a level just beyond another method's edge (a negative depth) can be inside a free sheet's gap. The screened hybrid's depths can be a few tenths of an eV too large, as its gap is mostly wider than G₀W₀'s and lacks spin–orbit coupling. A substrate or a dielectric would narrow the gap, and make donors and acceptors shallower. A carrier spreads over the cell if its mean weight on the outer half of the atoms is over 60% of that on all. A charge that is only such a carrier isn't counted, and a method that doesn't hold a charge has no value for its levels. A defect that is positive at mid-gap acts as a donor, and one that is negative as an acceptor, while a neutral one may still be a deep trap. There two charges are given where a level lies within 0.1 eV, and a neutral defect's spread carrier counts as given up. The screening length is 2π times the in-plane polarisability. One-electron levels are Kohn–Sham eigenvalues above that method's valence band, aligned by the far atoms with no charge correction. They're among the ten bands on either side of the last filled one, less those that spread over the cell. Without spin or spin–orbit coupling each holds two electrons. HSE06's solid reservoirs have r²SCAN+rVV10's cells, which are scaled to its own minimum unless they hold layers, chains or molecules. In a limit that is rich in one of the host's elements, the monolayer sets the other's, and no further compound is considered. A method in which the monolayer is unstable against its elements has no such limits. Heights count from the bent sheet, and nearest atoms are in Å from the defect's middle, with z along the normal. Moments are Hirshfeld's. A small v is a vacancy.", "notes": ["In HSE06 and r²SCAN+rVV10 neutral N_ad is metastable, since the same atoms are lower as another defect, which is described at the end. No barrier between them was calculated, and no other neutral value is of that form.", "N_ad(0) is counted, in r²SCAN+rVV10 and the runs that start from it, with another shape. There: One N lies 0.49 Å beyond the sheet's outer plane of atoms, bridging two atoms, with 1 Se at 1.79 Å and 1 Ga at 1.90 Å. Of the host's atoms, these have drawn apart: Ga–Se from 2.46 to 3.25 Å.", "At the charge +2, HSE06 didn't hold a further hole at the defect.", "At the charge -2, r²SCAN+rVV10 didn't hold a further electron at the defect.", "In HSE06 the charge +1 is stable over less than 0.15 eV, which is within the method's error."], "host_values": {"lattice_constants_Å": {"HSE06": [3.776], "r²SCAN+rVV10": [3.751], "rev-vdW-DF2": [3.793]}, "bonds_in_HSE06_Å": {"Ga–Ga": [2.46], "Ga–Se": [2.47]}, "band_gap_eV": {"HSE06": 2.85, "screened hybrid": 3.74, "r²SCAN+rVV10": 2.59, "rev-vdW-DF2": 1.86, "r²SCAN+rVV10 with spin–orbit coupling": 2.57, "G₀W₀ from r²SCAN, on HSE06's structure": 3.68}, "valence_band_from_the_vacuum_eV": {"HSE06": -6.31, "screened hybrid": -6.79, "r²SCAN+rVV10": -6.08, "rev-vdW-DF2": -6.02, "r²SCAN+rVV10 with spin–orbit coupling": -6.06}, "static_screening_length_in_r²SCAN+rVV10_Å": 37.5, "carriers_trapped_by_the_perfect_sheet": {"about": "In the same cells and methods, the sheet with no defect was searched for a pair of holes or of electrons that traps itself, from joined atoms and broken bonds, and in HSE06 for a single carrier, from a few distortions. A positive depth means that they are lower trapped than in the band, and a negative one that the state is metastable. No barrier to trapping was calculated, and none of this was checked against a measurement.", "states": [{"carriers": "two electrons", "structure_in_HSE06": "One Ga lies 0.44 Å inwards and 0.91 Å sideways from a site of Ga, with 2 Ga at 2.42 and 2.65 Å and 2 Se at 2.49 Å. From it, that site's other neighbours are 1 Se at 3.48 Å. One Ga lies 0.45 Å inwards and 0.92 Å sideways from a site of Ga, with 2 Ga at 2.42 and 2.65 Å and 2 Se at 2.48 and 2.50 Å. From it, that site's other neighbours are 1 Se at 3.50 Å. Those two sites are 4.51 Å apart.", "transition": "(0/-2)", "below_the_conduction_band_eV": {"HSE06": -0.55, "screened hybrid": -0.11, "r²SCAN+rVV10": -0.57}}, {"carriers": "a hole", "structure_in_HSE06": "No bond is made or broken. The largest moment is 0.08 μB, on Se.", "transition": "(+1/0)", "above_the_valence_band_eV": {"HSE06": -0.27, "screened hybrid": 0.17}}, {"carriers": "two holes", "structure_in_HSE06": "Of the host's atoms, these have drawn apart: Ga–Ga from 2.46 to 4.26 Å.", "transition": "(+2/0)", "above_the_valence_band_eV": {"HSE06": -0.57, "screened hybrid": -0.21, "r²SCAN+rVV10": -0.91}}]}, "formation_energy_eV_per_formula_unit": {"HSE06": -1.42, "r²SCAN+rVV10": -1.26, "rev-vdW-DF2": -1.06}}, "formation_energy_when_neutral_eV": {"caution": "Some of these results are doubtful; see the notes after them.", "from N₂ gas": {"HSE06": 3.81, "r²SCAN+rVV10": 3.59, "rev-vdW-DF2": 3.46}, "notes_on_the_results": {"caution": ["At the charge 0, r²SCAN+rVV10 has another shape or spin than HSE06, and rev-vdW-DF2 starts from that. At the charge 0 the same atoms were 1.6 eV lower as another defect, in HSE06, which isn't counted."]}}, "energy_released_as_the_free_neutral_atom_joins_the_sheet_eV": {"HSE06": 1.09, "r²SCAN+rVV10": 1.21, "rev-vdW-DF2": 1.7}, "charge_with_the_Fermi_level_at_mid_gap": {"HSE06": "0", "screened hybrid": "0", "r²SCAN+rVV10": "0", "rev-vdW-DF2": "0"}, "charges_stable_within_the_gap": {"HSE06": [1, 0, -1], "screened hybrid": [1, 0, -1]}, "charge_transition_levels": [{"transition": "(+1/0)", "caution": "Some of these results are doubtful; see the notes after them.", "from_the_vacuum_eV": {"HSE06": -6.23, "screened hybrid": -6.28, "r²SCAN+rVV10": -6.22, "rev-vdW-DF2": -6.22, "r²SCAN+rVV10 with spin–orbit coupling": -6.22}, "above_the_valence_band_eV": {"HSE06": 0.08, "screened hybrid": 0.51, "r²SCAN+rVV10": -0.14, "rev-vdW-DF2": -0.2, "r²SCAN+rVV10 with spin–orbit coupling": -0.16}, "below_the_conduction_band_eV": {"HSE06": 2.77, "screened hybrid": 3.22, "r²SCAN+rVV10": 2.73, "rev-vdW-DF2": 2.06, "r²SCAN+rVV10 with spin–orbit coupling": 2.73}, "notes_on_the_results": {"caution": ["At the charge 0, r²SCAN+rVV10 has another shape or spin than HSE06, and rev-vdW-DF2 starts from that. At the charge +1 the same atoms were 1.9 eV lower as another defect, in r²SCAN+rVV10's rough search, which isn't counted. At the charge 0 the same atoms were 1.6 eV lower as another defect, in HSE06, which isn't counted."]}}, {"transition": "(0/-1)", "caution": "Some of these results are doubtful; see the notes after them.", "from_the_vacuum_eV": {"HSE06": -4.37, "screened hybrid": -4.38, "r²SCAN+rVV10": -4.39, "rev-vdW-DF2": -4.65, "r²SCAN+rVV10 with spin–orbit coupling": -4.39}, "above_the_valence_band_eV": {"HSE06": 1.94, "screened hybrid": 2.41, "r²SCAN+rVV10": 1.69, "rev-vdW-DF2": 1.37, "r²SCAN+rVV10 with spin–orbit coupling": 1.67}, "below_the_conduction_band_eV": {"HSE06": 0.91, "screened hybrid": 1.32, "r²SCAN+rVV10": 0.9, "rev-vdW-DF2": 0.5, "r²SCAN+rVV10 with spin–orbit coupling": 0.9}, "notes_on_the_results": {"caution": ["At the charge 0, r²SCAN+rVV10 has another shape or spin than HSE06, and rev-vdW-DF2 starts from that. At the charge 0 the same atoms were 1.6 eV lower as another defect, in HSE06, which isn't counted. At the charge -1 the same atoms were 1.3 eV lower as another defect, in r²SCAN+rVV10's rough search, which isn't counted."]}}], "agreement_of_the_methods": "HSE06, r²SCAN+rVV10 and rev-vdW-DF2 agree on the sign of the formation energy from the elements, and span 0.35 eV, or 9% of the largest. HSE06, screened hybrid, r²SCAN+rVV10 and rev-vdW-DF2 agree on its charge at mid-gap. From the vacuum, the 4 functionals' (+1/0) levels span 0.06 eV, or 2% of HSE06's gap. From the vacuum, the 4 functionals' (0/-1) levels span 0.28 eV, or 10% of HSE06's gap.", "states": [{"charge": 1, "method": "HSE06", "net_spin_μB": 2, "structure": "One N lies 2.30 Å from the sheet's middle plane, bridging two atoms, with 1 Se at 1.70 Å and 1 Ga at 1.92 Å. Of the host's atoms, these have drawn apart: Ga–Se from 2.47 to 3.57 Å.", "largest_moments_μB": ["N 1.09", "Se 0.42", "Ga 0.06", "Ga 0.06"], "Bader_charges_e": ["N -0.94"], "one_electron_levels_in_the_gap_eV": {"HSE06": ["2.64: up, empty, 57% on Ga, 40% on Se", "1.20: down, empty, 45% on N, 33% on Se, 22% on Ga", "1.24: down, empty, 48% on N, 33% on Se, 19% on Ga", "2.71: down, empty, 58% on Ga, 39% on Se"], "r²SCAN+rVV10 with spin–orbit coupling": ["0.62: empty", "0.69: empty", "2.23: empty", "2.30: empty", "2.53: empty"]}, "charge_correction_eV": 0.74, "nearest_atoms": ["N 0.00 0.00 2.34", "Se -1.44 -0.83 2.73", "Ga 1.38 0.80 1.27", "Se 3.10 -0.46 2.44", "Se 1.15 2.92 2.44", "Ga -0.93 -2.96 1.25", "Ga -3.03 0.69 1.25", "Ga 1.13 0.66 -1.18"], "next_states_found": [{"higher_by_eV": {"HSE06": 0.27}, "net_spin_μB": 0, "structure": "One N lies 2.31 Å from the sheet's middle plane, bridging two atoms, with 1 Se at 1.69 Å and 1 Ga at 1.91 Å. Of the host's atoms, these have drawn apart: Ga–Se from 2.47 to 3.53 Å."}]}, {"charge": 0, "method": "HSE06", "net_spin_μB": 1, "structure": "One N lies 0.27 Å beyond the sheet's outer plane of atoms, bridging two atoms, with 1 Se at 1.78 Å and 1 Ga at 1.90 Å. Of the host's atoms, these have drawn apart: Ga–Se from 2.47 to 3.28 Å.", "largest_moments_μB": ["N 0.68", "Se 0.13"], "Bader_charges_e": ["N -1.01"], "one_electron_levels_in_the_gap_eV": {"HSE06": ["2.06: down, empty, 52% on N, 27% on Se, 22% on Ga"], "r²SCAN+rVV10 with spin–orbit coupling": ["0.07: filled", "1.46: empty", "2.52: empty"]}, "nearest_atoms": ["N 0.00 0.00 2.75", "Se -1.17 -1.33 2.77", "Ga 1.36 0.28 1.45", "Se 1.41 2.53 2.45", "Ga -2.71 0.11 1.35", "Se 3.23 -0.94 2.47", "Se -2.51 2.29 2.47", "Ga -0.70 -3.24 1.27", "Ga -0.59 3.41 1.33"], "next_states_found": [{"higher_by_eV": {"HSE06": 0.0}, "net_spin_μB": 1, "structure": "One N lies 0.48 Å beyond the sheet's outer plane of atoms, bridging two atoms, with 1 Se at 1.79 Å and 1 Ga at 1.90 Å. Of the host's atoms, these have drawn apart: Ga–Se from 2.47 to 3.26 Å."}, {"higher_by_eV": {"HSE06": 0.0}, "net_spin_μB": 1, "structure": "One N lies 0.04 Å beyond the sheet's outer plane of atoms, bridging two atoms, with 1 Se at 1.78 Å and 1 Ga at 1.89 Å. Of the host's atoms, these have drawn apart: Ga–Se from 2.47 to 3.31 Å."}]}, {"charge": -1, "method": "HSE06", "net_spin_μB": 0, "structure": "One N lies 0.55 Å beyond the sheet's outer plane of atoms, bridging two atoms, with 1 Se at 1.75 Å and 1 Ga at 1.82 Å. Of the host's atoms, these have drawn apart: Ga–Se from 2.47 to 3.10 Å. The sheet bends by 0.2 Å across the cell.", "Bader_charges_e": ["N -1.29"], "one_electron_levels_in_the_gap_eV": {"HSE06": ["0.07: filled, 64% on Se, 36% on Ga", "0.11: filled, 64% on Se, 35% on Ga", "0.67: filled, 36% on N, 35% on Se, 29% on Ga", "1.13: filled, 53% on N, 26% on Se, 20% on Ga"], "r²SCAN+rVV10 with spin–orbit coupling": ["0.06 (×2): filled", "0.10 (×2): filled", "0.69 (×2): filled", "1.26 (×2): filled"]}, "charge_correction_eV": 0.76, "nearest_atoms": ["N 0.00 0.00 3.09", "Se -1.49 -0.88 2.87", "Ga 0.98 0.55 1.65", "Se 1.07 2.89 2.51", "Se 3.04 -0.56 2.51", "Ga -2.95 0.41 1.38", "Ga -1.09 -2.79 1.39"]}], "lowest_neutral_shapes_of_the_search": [{"method": "r²SCAN+rVV10, roughly, in the small cell", "above_the_lowest_eV": 0.0, "net_spin_μB": 1, "structure": "One N lies 0.49 Å beyond the sheet's outer plane of atoms, bridging two atoms, with 1 Se at 1.79 Å and 1 Ga at 1.90 Å. Of the host's atoms, these have drawn apart: Ga–Se from 2.46 to 3.24 Å."}, {"method": "r²SCAN+rVV10, roughly, in the small cell", "above_the_lowest_eV": 0.03, "net_spin_μB": 1, "structure": "One N lies 0.22 Å beyond the sheet's outer plane of atoms, bridging two atoms, with 1 Se at 1.79 Å and 1 Ga at 1.90 Å. Of the host's atoms, these have drawn apart: Ga–Se from 2.46 to 3.26 Å."}, {"method": "r²SCAN+rVV10, roughly, in the small cell", "above_the_lowest_eV": 1.14, "net_spin_μB": 1, "structure": "One N lies 1.57 Å beyond the sheet's outer plane of atoms, leaning from its nearest atom, with 1 Se at 1.76 Å."}], "the_same_neutral_atoms_as_another_defect": {"lower_by_eV": {"HSE06": 1.58, "r²SCAN+rVV10": 1.66}, "method": "HSE06", "net_spin_μB": 1, "structure": "One N lies in the sheet's middle plane, bridging two atoms, with 2 Ga at 1.85 Å. Of the host's atoms, these have drawn apart: Ga–Ga from 2.46 to 3.42 Å."}, "run_times": ["r²SCAN+rVV10 single point in our DFT code (48 atoms): 17 s on 4 vCPUs (AMD EPYC).", "r²SCAN+rVV10 rough relaxations of the search, up to eight in turn, in our DFT code, 21 runs (49 atoms): 73 to 3,101 s each on 4 vCPUs (AMD EPYC 9755).", "relaxations with a learned potential, and not DFT (49 atoms): 3 s on one shared H100.", "relaxations with the learned potential PET-MAD, and not DFT (49 atoms): 131 s on 16 vCPUs (AMD EPYC).", "r²SCAN+rVV10 single point in our DFT code, 5 runs (144 to 145 atoms): 81 to 343 s each on 16 vCPUs (AMD EPYC, AMD EPYC 9755).", "r²SCAN+rVV10 relaxation in our DFT code, 10 runs (145 atoms): 265 to 1,512 s each on 16 vCPUs (AMD EPYC 9755, Intel Xeon 6975P-C, Intel Xeon Platinum 8259CL).", "HSE06 single point in our DFT code (144 atoms): 18 s on one H200.", "HSE06 relaxation in our DFT code, 11 runs (145 atoms): 19 to 117 s each on one H100.", "r²SCAN+rVV10 search for a lower electronic state in our DFT code, 4 runs (145 atoms): 712 to 915 s each on 16 vCPUs (AMD EPYC 9755, Intel Xeon 6975P-C).", "HSE06 search for a lower electronic state in our DFT code, 5 runs (145 atoms): 74 to 86 s each on one H100.", "screened hybrid single point in our DFT code (144 atoms): 58 s on one H200.", "screened hybrid single point with a search for a lower electronic state in our DFT code, 3 runs (145 atoms): 92 to 232 s each on one H100.", "rev-vdW-DF2 single point in our DFT code (144 atoms): 75 s on 16 vCPUs (AMD EPYC).", "rev-vdW-DF2 relaxation with a search for a lower electronic state in our DFT code, 3 runs (145 atoms): 320 to 802 s each on 16 vCPUs (AMD EPYC 9755, Intel Xeon 6975P-C).", "r²SCAN+rVV10 spin–orbit single point in our DFT code (144 atoms): 21 s on one H200.", "r²SCAN+rVV10 spin–orbit single point with a search for a lower electronic state in our DFT code, 3 runs (145 atoms): 28 to 66 s each on one H100.", "r²SCAN+rVV10 search for a lower electronic state in our DFT code, in which at least one calculation stopped for want of memory (145 atoms): 470 s on 16 vCPUs (Intel Xeon 6975P-C).", "r²SCAN+rVV10 search for a lower electronic state in our DFT code (145 atoms): 17 s on one H100."]}